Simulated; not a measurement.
{"material": "amorphous Ta₀.₈Hf₀.₂O₂.₄ on monolayer WSe₂", "family": "amorphous insulators on monolayer channels", "design": {"channel": "WSe2", "host": "Ta", "guest": "Hf", "share": 0.2, "nitrogen": 0}, "what": "one periodic stack of amorphous Ta₀.₈Hf₀.₂O₂.₄ and monolayer WSe₂, with two interfaces", "formula": "Hf7Ta28W12H8O88Se24", "method": "A stack is periodic, with one perfect trigonal prismatic sheet of 12 formula units between the two faces of a film of the insulator. The film was melted and quenched alone by the learned potential PET-MAD, with every mass set to 25 u, and four hydrogens on each face, which extra anions balance (two H₂O in an oxide). Restraints kept it within 21 Å, the anions apart, and each hydrogen on an anion near its face. That potential, with D3's dispersion, laid the sheet on the film and set the stack's height. Then r²SCAN+rVV10 relaxed its atoms for up to about eight steps at Γ, and r²SCAN at one other k-point lined up the sheet and the film's middle by the potentials at their atoms. The insulator's edges are medians over 6 cells of the glass alone, which PET-MAD quenched and r²SCAN relaxed. They are from PBE0 with 1/ε∞ of exact exchange, in one snapshot of PET-MAD's zero-point and 300 K vibrations. The sheet is cut from the 2H crystal, as r²SCAN+rVV10 relaxes that. Its edges are the free sheet's in HSE06, each moved as spin–orbit coupling moves r²SCAN's. The code is our DFT code, but for the crystal, the spin–orbit shifts and the glass's ε∞, which are VASP's.", "check_against_measurements": {"summary": "This method failed its check, against 20 barriers for holes by photoemission on MoS₂ and WS₂ of one or more layers. A change of insulator was 1.31 eV off (root mean square), where 0.5 was allowed and predicting no change gives 1.28. The values were 1.0 eV off, and the worst, one each of TiO₂ and ZnO, 2.5 eV. Three changes of channel on silica were 0.95 eV off, against 0.57. Six conduction edges by internal photoemission were from 0.4 eV too low to 1.4 eV too high. These figures are from before hydrogen was tethered to the anions in the melt. The channel's gap, which the barrier for electrons subtracts, is unchecked, as are the density, the permittivity and the bonds.", "properties": {}}, "caveats": ["The barriers rest on the dipoles of the film's faces, which the potential and the assumed amount of hydrogen set, and the standard errors leave that out. The potential feels no long-range field, and nothing keeps a film unpolarised. So a stack's barriers are for the film's middle, between faces whose own can differ by 2 eV. An insulator that is grown on a sheet may meet it quite differently, and its screening of the sheet's gap isn't included.", "A stack has a gap if r²SCAN gives it over 0.3 eV at its one k-point. The others are averaged in, and the mean is unsound if they are the majority.", "By our own rule, a cell is partly crystallised if its cations' strongest Bragg peak is over half a perfect crystal's. Glassy ones have 0.15 to 0.4 of it, and some lie between.", "The hybrid's gaps of these glasses can miss those of real films by about 2 eV either way. Silica's is 9.9 eV against a measured 8.9 (Afanas'ev and Stesmans, 2000).", "The quick quench leaves defects in some films, such as molecules of water, or silicon with under four anions."], "this_stack": {"electron_barrier_ev": 0.464, "hole_barrier_ev": 3.532, "r2scan_gap_at_one_k_point_ev": 2.075}, "mean_of_all_stacks": {"electron_barrier_ev": 0.631, "hole_barrier_ev": 3.361, "percent_with_a_gap": 100.0}, "partly_crystallised": false, "strongest_bragg_peak_of_the_cations": 0.226, "closest_pair_across_without_hydrogen": {"atoms": "Se–O", "angstrom": 2.95}, "hydrogens_on_no_anion": 0, "quench_ps": 13.8, "structure_from_learned_potential": {"lattice_angstrom": [[11.424, 0.0, 0.0], [-5.712, 9.894, 0.0], [0.0, 0.0, 26.347]], "sites_fractional": [["W", 0.1649, 0.6826, 0.0665], ["Se", 0.8311, 0.3481, 0.003], ["Se", 0.8325, 0.3489, 0.1292], ["W", 0.3315, 0.0164, 0.0673], ["Se", 0.9987, 0.6815, 0.003], ["Se", 0.9976, 0.6817, 0.1294], ["W", 0.1631, 0.1803, 0.0648], ["Se", 0.8312, 0.8478, 0.0027], ["Se", 0.8307, 0.8482, 0.1289], ["W", 0.3306, 0.5148, 0.0653], ["Se", 0.997, 0.1813, 0.0019], ["Se", 0.9984, 0.1815, 0.1284], ["W", 0.4983, 0.8485, 0.0671], ["Se", 0.1641, 0.5164, 0.003], ["Se", 0.1648, 0.5151, 0.1287], ["W", 0.4977, 0.348, 0.0655], ["Se", 0.1651, 0.0136, 0.0028], ["Se", 0.1627, 0.0155, 0.1293], ["W", 0.6643, 0.6812, 0.0659], ["Se", 0.3311, 0.3481, 0.002], ["Se", 0.3285, 0.3463, 0.1272], ["W", 0.8318, 0.0149, 0.0658], ["Se", 0.4976, 0.6827, 0.0029], ["Se", 0.4971, 0.6797, 0.1291], ["W", 0.665, 0.1822, 0.0665], ["Se", 0.3331, 0.8516, 0.0054], ["Se", 0.3312, 0.8485, 0.1303], ["W", 0.8312, 0.515, 0.0662], ["Se", 0.4978, 0.1807, 0.0033], ["Se", 0.4988, 0.1837, 0.1297], ["W", 0.9974, 0.8479, 0.066], ["Se", 0.6649, 0.5148, 0.0027], ["Se", 0.6634, 0.5144, 0.129], ["W", 0.998, 0.3481, 0.0658], ["Se", 0.664, 0.0146, 0.0035], ["Se", 0.666, 0.0156, 0.1295], ["Ta", 0.2441, 0.802, 0.8563], ["O", 0.6409, 0.566, 0.5441], ["O", 0.7764, 0.5986, 0.8127], ["O", 0.3019, 0.7242, 0.8088], ["O", 0.0289, 0.8542, 0.5845], ["Ta", 0.802, 0.4312, 0.4771], ["O", 0.2726, 0.7319, 0.9119], ["O", 0.8409, 0.1265, 0.5485], ["O", 0.241, 0.4884, 0.4175], ["O", 0.5229, 0.2109, 0.7882], ["O", 0.9507, 0.1703, 0.6604], ["Ta", 0.2982, 0.4443, 0.2705], ["O", 0.9042, 0.599, 0.624], ["Ta", 0.6096, 0.5781, 0.7738], ["O", 0.6816, 0.1252, 0.6127], ["Ta", 0.5455, 0.928, 0.7015], ["O", 0.3494, 0.3038, 0.405], ["O", 0.386, 0.539, 0.333], ["Ta", 0.7521, 0.5168, 0.3589], ["Ta", 0.9859, 0.1247, 0.4965], ["O", 0.4091, 0.1809, 0.6888], ["O", 0.2668, 0.5001, 0.8839], ["Ta", 0.0449, 0.7371, 0.4465], ["O", 0.8592, 0.8904, 0.696], ["O", 0.4964, 0.7295, 0.389], ["Hf", 0.8133, 0.0161, 0.3198], ["O", 0.9637, 0.1228, 0.7641], ["O", 0.0832, 0.2658, 0.8597], ["O", 0.3529, 0.8241, 0.3275], ["O", 0.6306, 0.4377, 0.741], ["O", 0.887, 0.6853, 0.7175], ["Ta", 0.237, 0.998, 0.685], ["O", 0.2504, 0.2224, 0.7685], ["O", 0.1288, 0.0754, 0.6837], ["O", 0.7389, 0.3635, 0.3907], ["O", 0.8318, 0.9567, 0.4761], ["O", 0.1452, 0.5809, 0.6765], ["O", 0.0012, 0.0546, 0.3334], ["Ta", 0.5111, 0.1554, 0.639], ["O", 0.5419, 0.7862, 0.5048], ["O", 0.4064, 0.4419, 0.4847], ["O", 0.6795, 0.9693, 0.7524], ["Ta", 0.4514, 0.7401, 0.3174], ["O", 0.2515, 0.9793, 0.756], ["O", 0.5325, 0.9915, 0.5246], ["Ta", 0.5095, 0.6022, 0.5233], ["Hf", 0.4416, 0.5249, 0.4065], ["Ta", 0.6864, 0.3101, 0.7362], ["O", 0.448, 0.6024, 0.5928], ["O", 0.97, 0.4583, 0.447], ["Hf", 0.2329, 0.6104, 0.7457], ["Ta", 0.4299, 0.2611, 0.4607], ["O", 0.428, 0.4172, 0.237], ["O", 0.4109, 0.7534, 0.7176], ["O", 0.1584, 0.6788, 0.4783], ["O", 0.9549, 0.8831, 0.7932], ["O", 0.5012, 0.3972, 0.6207], ["O", 0.1467, 0.7985, 0.3878], ["Hf", 0.3407, 0.9533, 0.3781], ["O", 0.8826, 0.6557, 0.3949], ["Ta", 0.1625, 0.1588, 0.3677], ["Ta", 0.8995, 0.7914, 0.6422], ["O", 0.2973, 0.0587, 0.6089], ["Ta", 0.3718, 0.8099, 0.5038], ["O", 0.4695, 0.1386, 0.4281], ["Ta", 0.3469, 0.1317, 0.8056], ["Ta", 0.9927, 0.5978, 0.6866], ["O", 0.8718, 0.0945, 0.2503], ["O", 0.7844, 0.3085, 0.7948], ["O", 0.8851, 0.6154, 0.4899], ["O", 0.7694, 0.8727, 0.3766], ["Ta", 0.6636, 0.1533, 0.3956], ["O", 0.2251, 0.2934, 0.3165], ["O", 0.6661, 0.3334, 0.6545], ["O", 0.6219, 0.8662, 0.2951], ["Hf", 0.7035, 0.4773, 0.5987], ["O", 0.635, 0.9897, 0.4244], ["O", 0.7309, 0.2228, 0.4705], ["O", 0.725, 0.6521, 0.6334], ["Ta", 0.6696, 0.1578, 0.5409], ["O", 0.4108, 0.96, 0.6627], ["O", 0.3057, 0.6082, 0.5137], ["O", 0.6467, 0.911, 0.6511], ["O", 0.1284, 0.3662, 0.2366], ["O", 0.0572, 0.7387, 0.8495], ["Hf", 0.1187, 0.2328, 0.7142], ["Ta", 0.1857, 0.978, 0.55], ["O", 0.3332, 0.2372, 0.8577], ["O", 0.3762, 0.8691, 0.44], ["O", 0.855, 0.9168, 0.6034], ["O", 0.2763, 0.8723, 0.5436], ["O", 0.259, 0.3774, 0.6657], ["O", 0.6898, 0.7643, 0.7858], ["O", 0.0774, 0.1501, 0.4328], ["O", 0.615, 0.3888, 0.4707], ["Ta", 0.6749, 0.847, 0.4354], ["Ta", 0.4362, 0.497, 0.6496], ["Ta", 0.9463, 0.7165, 0.7898], ["O", 0.3569, 0.631, 0.2559], ["Hf", 0.2629, 0.3522, 0.8265], ["Ta", 0.1457, 0.4932, 0.4716], ["O", 0.5485, 0.2155, 0.5674], ["O", 0.195, 0.4225, 0.7623], ["O", 0.0671, 0.3224, 0.5027], ["Ta", 0.8163, 0.0519, 0.6184], ["O", 0.611, 0.1309, 0.7066], ["O", 0.6091, 0.6546, 0.4519], ["O", 0.3329, 0.9941, 0.8534], ["O", 0.5207, 0.5815, 0.7111], ["O", 0.0802, 0.0843, 0.5401], ["O", 0.8067, 0.1646, 0.3562], ["O", 0.7986, 0.528, 0.2893], ["O", 0.3158, 0.1451, 0.5088], ["O", 0.5917, 0.5117, 0.365], ["O", 0.5334, 0.0802, 0.3461], ["O", 0.0962, 0.8165, 0.6707], ["O", 0.2444, 0.0568, 0.3609], ["O", 0.7903, 0.3865, 0.5465], ["O", 0.4642, 0.5034, 0.8155], ["O", 0.8705, 0.4257, 0.7108], ["Ta", 0.8324, 0.9382, 0.7587], ["O", 0.072, 0.6523, 0.7577], ["O", 0.1023, 0.8961, 0.4796], ["H", 0.0475, 0.2781, 0.242], ["H", 0.8851, 0.5535, 0.2744], ["H", 0.4973, 0.4746, 0.2134], ["H", 0.8119, 0.0774, 0.222], ["H", 0.1725, 0.4489, 0.8941], ["H", 0.0031, 0.2191, 0.8391], ["H", 0.7293, 0.2652, 0.8242], ["H", 0.296, 0.5956, 0.8914]]}, "structure_after_r2scan": {"lattice_angstrom": [[11.424, 0.0, 0.0], [-5.712, 9.894, 0.0], [0.0, 0.0, 26.347]], "sites_fractional": [["W", 0.1115, 0.7405, 0.0699], ["Se", 0.7786, 0.4076, 0.0064], ["Se", 0.7779, 0.4067, 0.1333], ["W", 0.2776, 0.0743, 0.0701], ["Se", 0.9449, 0.7407, 0.0065], ["Se", 0.9452, 0.7406, 0.1334], ["W", 0.1105, 0.2397, 0.0698], ["Se", 0.7781, 0.9067, 0.0067], ["Se", 0.7782, 0.9073, 0.1332], ["W", 0.2784, 0.5752, 0.0696], ["Se", 0.9447, 0.2408, 0.0062], ["Se", 0.9443, 0.2405, 0.133], ["W", 0.4449, 0.9072, 0.0697], ["Se", 0.1108, 0.5735, 0.0064], ["Se", 0.1118, 0.5741, 0.1334], ["W", 0.4454, 0.4068, 0.0697], ["Se", 0.1113, 0.0738, 0.0063], ["Se", 0.1114, 0.0744, 0.1338], ["W", 0.611, 0.7402, 0.0702], ["Se", 0.2777, 0.4068, 0.0067], ["Se", 0.2782, 0.408, 0.1322], ["W", 0.778, 0.0742, 0.0696], ["Se", 0.4463, 0.7409, 0.0065], ["Se", 0.4445, 0.7411, 0.1334], ["W", 0.6116, 0.2402, 0.0695], ["Se", 0.2779, 0.9086, 0.0069], ["Se", 0.2783, 0.9072, 0.1333], ["W", 0.7784, 0.574, 0.07], ["Se", 0.4443, 0.2399, 0.0062], ["Se", 0.4455, 0.2397, 0.1329], ["W", 0.9455, 0.9076, 0.0701], ["Se", 0.6117, 0.5742, 0.0065], ["Se", 0.6116, 0.5735, 0.1334], ["W", 0.945, 0.4073, 0.07], ["Se", 0.6113, 0.0735, 0.006], ["Se", 0.6114, 0.0739, 0.1331], ["Ta", 0.2585, 0.792, 0.8586], ["O", 0.6517, 0.5436, 0.5428], ["O", 0.7919, 0.5859, 0.8099], ["O", 0.3066, 0.6884, 0.8177], ["O", 0.045, 0.8403, 0.5846], ["Ta", 0.8148, 0.4208, 0.4758], ["O", 0.2848, 0.7502, 0.9196], ["O", 0.8529, 0.1072, 0.5465], ["O", 0.2493, 0.4644, 0.4162], ["O", 0.5424, 0.2098, 0.7846], ["O", 0.9647, 0.1584, 0.6593], ["Ta", 0.299, 0.4177, 0.2688], ["O", 0.9247, 0.5881, 0.6233], ["Ta", 0.6269, 0.5689, 0.7709], ["O", 0.6962, 0.1113, 0.61], ["Ta", 0.5641, 0.9217, 0.7014], ["O", 0.3599, 0.2776, 0.403], ["O", 0.39, 0.5146, 0.3316], ["Ta", 0.7594, 0.4916, 0.3566], ["Ta", 0.9956, 0.1027, 0.4943], ["O", 0.4274, 0.1712, 0.6859], ["O", 0.3191, 0.5001, 0.8822], ["Ta", 0.0549, 0.702, 0.4496], ["O", 0.8737, 0.8777, 0.6966], ["O", 0.5083, 0.7061, 0.3874], ["Hf", 0.8238, 0.989, 0.3176], ["O", 0.9815, 0.1129, 0.7633], ["O", 0.1053, 0.2632, 0.861], ["O", 0.3562, 0.793, 0.3275], ["O", 0.6504, 0.4341, 0.7338], ["O", 0.9088, 0.679, 0.7159], ["Ta", 0.2537, 0.9905, 0.6819], ["O", 0.2666, 0.2096, 0.7661], ["O", 0.1416, 0.0625, 0.6821], ["O", 0.7408, 0.3294, 0.3803], ["O", 0.8436, 0.9333, 0.4751], ["O", 0.168, 0.571, 0.6778], ["O", 0.0102, 0.0224, 0.3321], ["Ta", 0.5282, 0.144, 0.6357], ["O", 0.557, 0.7659, 0.5053], ["O", 0.4186, 0.4159, 0.4828], ["O", 0.6982, 0.9615, 0.7519], ["Ta", 0.4592, 0.7143, 0.3153], ["O", 0.27, 0.9709, 0.7527], ["O", 0.5504, 0.9734, 0.5214], ["Ta", 0.5192, 0.5787, 0.5212], ["Hf", 0.4508, 0.5016, 0.404], ["Ta", 0.7037, 0.3042, 0.7329], ["O", 0.4609, 0.5827, 0.5917], ["O", 0.9885, 0.4606, 0.4446], ["Hf", 0.2504, 0.6006, 0.7487], ["Ta", 0.4426, 0.2396, 0.4581], ["O", 0.4194, 0.3774, 0.2358], ["O", 0.4254, 0.7538, 0.7231], ["O", 0.177, 0.6593, 0.4846], ["O", 0.9703, 0.8716, 0.7925], ["O", 0.5234, 0.3829, 0.6205], ["O", 0.1528, 0.7649, 0.3904], ["Hf", 0.3472, 0.9232, 0.378], ["O", 0.8811, 0.608, 0.4031], ["Ta", 0.1706, 0.1309, 0.3659], ["Ta", 0.9173, 0.7804, 0.6425], ["O", 0.3101, 0.0464, 0.607], ["Ta", 0.3879, 0.7903, 0.5045], ["O", 0.4819, 0.1149, 0.4269], ["Ta", 0.3658, 0.1208, 0.8028], ["Ta", 0.0168, 0.591, 0.6855], ["O", 0.8827, 0.0785, 0.2506], ["O", 0.8029, 0.3091, 0.7926], ["O", 0.899, 0.5975, 0.4991], ["O", 0.7798, 0.8472, 0.376], ["Ta", 0.6737, 0.1283, 0.3932], ["O", 0.2303, 0.2677, 0.3166], ["O", 0.6886, 0.3201, 0.651], ["O", 0.6323, 0.8401, 0.2947], ["Hf", 0.7262, 0.469, 0.5975], ["O", 0.6472, 0.9679, 0.426], ["O", 0.7492, 0.2123, 0.4674], ["O", 0.7434, 0.641, 0.6321], ["Ta", 0.6855, 0.1412, 0.5377], ["O", 0.4322, 0.9515, 0.6592], ["O", 0.3241, 0.5842, 0.511], ["O", 0.6619, 0.8982, 0.651], ["O", 0.1235, 0.3493, 0.242], ["O", 0.0719, 0.7306, 0.8492], ["Hf", 0.1347, 0.222, 0.7135], ["Ta", 0.1998, 0.9589, 0.5477], ["O", 0.3441, 0.2186, 0.8559], ["O", 0.3872, 0.8426, 0.4402], ["O", 0.8735, 0.9057, 0.6042], ["O", 0.2971, 0.8596, 0.5441], ["O", 0.2766, 0.3598, 0.6636], ["O", 0.7038, 0.7531, 0.7856], ["O", 0.087, 0.1282, 0.4306], ["O", 0.6305, 0.374, 0.4645], ["Ta", 0.685, 0.8243, 0.4341], ["Ta", 0.4536, 0.4806, 0.6484], ["Ta", 0.964, 0.7062, 0.7894], ["O", 0.3681, 0.6065, 0.2542], ["Hf", 0.2791, 0.337, 0.8258], ["Ta", 0.1591, 0.4737, 0.4708], ["O", 0.558, 0.1923, 0.5633], ["O", 0.2123, 0.4103, 0.7618], ["O", 0.0717, 0.3015, 0.5], ["Ta", 0.8308, 0.0387, 0.6176], ["O", 0.6291, 0.1218, 0.705], ["O", 0.6166, 0.6309, 0.4509], ["O", 0.3571, 0.9823, 0.8475], ["O", 0.5341, 0.5749, 0.7092], ["O", 0.0932, 0.065, 0.5371], ["O", 0.8172, 0.1349, 0.3557], ["O", 0.8157, 0.5253, 0.2886], ["O", 0.3263, 0.1231, 0.5057], ["O", 0.5999, 0.4895, 0.3631], ["O", 0.5399, 0.0437, 0.346], ["O", 0.1176, 0.8058, 0.6694], ["O", 0.2524, 0.0273, 0.3606], ["O", 0.7995, 0.3657, 0.5444], ["O", 0.4824, 0.4858, 0.8124], ["O", 0.8897, 0.4195, 0.7089], ["Ta", 0.8496, 0.9287, 0.759], ["O", 0.0924, 0.6445, 0.7578], ["O", 0.1137, 0.866, 0.4806], ["H", 0.0412, 0.2613, 0.2458], ["H", 0.8981, 0.5606, 0.2694], ["H", 0.4856, 0.4251, 0.2095], ["H", 0.8455, 0.0484, 0.2173], ["H", 0.237, 0.4805, 0.9], ["H", 0.0194, 0.2255, 0.8441], ["H", 0.7475, 0.2722, 0.8224], ["H", 0.3619, 0.5941, 0.872]]}, "definitions": "The barrier for holes is the channel's valence edge less the insulator's, and that for electrons is the insulator's conduction edge less the channel's. By our own rule, the glass's valence edge passes over one filled level for every 20 anions, which in oxides usually puts it 0.2 to 0.7 eV under the highest, and with nitrogen can put it further. Its conduction edge passes over up to as many empty levels that are spread over fewer than ten atoms.", "run_times": ["r²SCAN and HSE06 on the channel in our DFT code, 2 runs (3 to 12 atoms): 24 to 45 s each on 16 vCPUs (AMD EPYC, Intel Xeon).", "melt, quench and vibrations of the glass with PET-MAD, 6 runs (102 atoms): 1,448 to 2,273 s each on 4 vCPUs (AMD EPYC).", "r²SCAN relaxation of the glass in our DFT code, 6 runs (102 atoms): 154 to 651 s each on 16 vCPUs (AMD EPYC, Intel Xeon).", "levels of the glass in our DFT code, once with HSE06 and twice with dielectric-dependent PBE0, 6 runs (102 atoms): 283 to 591 s each on 16 vCPUs (AMD EPYC, Intel Xeon).", "melt and quench of the film with PET-MAD, 16 runs (131 atoms): 1,069 to 2,166 s each on 4 vCPUs (AMD EPYC, Intel Xeon).", "relaxation of the sheet on the film with PET-MAD and D3, 16 runs (167 atoms): 312 to 773 s each on 4 vCPUs (AMD EPYC, Intel Xeon).", "r²SCAN+rVV10 relaxation of the stack in our DFT code, 16 runs (167 atoms): 87 to 355 s each on 16 vCPUs (AMD EPYC, Intel Xeon)."]}